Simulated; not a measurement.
{"step": "Ti(CH3)Cl3* → Ti(CH3)Cl2* + Cl*", "covered_by": "Si*, 12 in the cell, or 8.8 a nm²", "face": "C54-TiSi₂(111)", "about": "Part of a network of reactions for the thermal atomic layer deposition of TiSi2 on itself. The slab was cut from the crystal at rev-vdW-DF2's lattice (a = 4.805, b = 8.267, c = 8.541 Å), and is 6.9 Å thick, with its lowest 42% of atoms held and Si outermost. In rev-vdW-DF2 it had the lowest surface energy of 26 endings of 9 low-index faces that aren't polar, each in its smallest cell, at chemical potentials midway between those of the film's equilibria with its two neighbouring solids. In rev-vdW-DF2's tests of this slab with Cl, CO and an adatom, a finer k-mesh than the energies' moved an energy of adsorption by up to 0.01 eV (1.1%), a wider cell (where the site was the same) by 0.006 eV (0.5%), and more held layers by 0.04 eV (3.5%), where the percentages are of those energies' mean size. The film is taken to be this form of the crystal, though it may grow in another, or be amorphous.", "method": "Plane-wave PAW DFT in our DFT code. rev-vdW-DF2 made the structures and vibrations, from starts that learned potentials proposed, and r²SCAN+rVV10, optB88-vdW and RPBE are single points on those structures. optB88-vdW is close kin to rev-vdW-DF2, so their agreement shows little. RPBE has no dispersion, so it binds large fragments too weakly, to the slab and to each other. A star marks what is adsorbed. Energies are electronic, with no zero-point energy unless they say so. PET-MAD ran with D3 dispersion. The slab is Ti24Si48, with its lowest 30 atoms held, in a cell of 1.36 nm² by 25 Å, with a dipole correction. Its k-mesh is 2×2 shifted for structures and 3×3 for energies, which are extrapolated from a Gaussian smearing of 0.2 eV. Each energy had a search for lower electronic states. rev-vdW-DF2's also tested for a magnet, and the other methods have spin only where it found one. In a bond or a structure the slab's atoms are marked (s) and the layer's (l), and z is from the slab's highest atom under the layer alone. Atoms count as bonded within 1.22 times the sum of their covalent radii plus 0.1 Å, and hollows of different stacking aren't told apart. Wavenumbers are with the slab held still, so by the reduced mass the stretch of a bond to one of its atoms is too low, by up to about half where that atom is much the lighter. The layer is held still too, so the stretch of a heavy atom's bond to one of its light atoms can be several times too low. The layer serves as the surface. Its atoms stay near their places in the lowest arrangement found in which all touch the slab, and none of the slab's moves by over about 1.8 Å. Each energy is taken against that layer alone. Whatever the equation names is added to the whole layer. Whether such a layer would form, or last at a process's temperature, isn't tested here. Each reactant and product is at its lowest found, in a cell of its own with the whole layer.", "the_layer_alone_in_rev-vdW-DF2": {"copies_by_their_bonds": {"Si to 4 Si and 2 Ti": 6, "Si to 2 Si and 1 Ti": 6}, "contacts_of_bonding_length_between_copies": {"Si–Si": 12}, "it_rebuilds_the_face": "It moves atoms of the slab by up to about 1.2 Å."}, "search": "The learned potential PET-MAD began 18 scans and 40 guesses with the bonds half made, and refined the lowest. DFT tried 3 of its lowest paths, and a lower one may exist. Moves between sites are taken to be faster than the step.", "known_errors": ["Against 15 barriers of small molecules on Ru, Rh, Ir and NiAl, derived from measurements (three are those of functionals that match molecular beams, one of them RPBE), the mean absolute error was 0.41 eV (46% of the mean size) in rev-vdW-DF2, 0.50 (55%) in r²SCAN+rVV10, 0.35 (39%) in optB88-vdW and 0.16 (18%) in RPBE. On average rev-vdW-DF2 put the 7 from the gas 0.56 eV (77%) too low, the 5 splittings on the surface 0.29 eV (31%) too low and the 3 recombinations 0.28 eV (22%) too high. In rev-vdW-DF2, 29 differences between them of over 0.2 eV (0.87 on average) were 58% off, and 86% had the right sign. So rev-vdW-DF2 missed our pass mark (0.2 eV and 25%, with differences under 50% off and 85% right in sign). RPBE met it. Trends between faces are barely tested. No measured case had a halogen, a precursor or a large ligand, or was on Mo or a silicide.", "In all 26 whole reactions that were checked against tabulated enthalpies (of metal halides, carbonyls and RuO₄), all four methods put the way from the gaseous precursor to the film too far uphill, by a mean 1.6 to 1.9 eV a molecule (47% to 57% of the mean size). Their spread doesn't show this error, and how it's shared among the steps is unknown.", "That check is of clean faces. Among spectators only two values were checked, water's binding among O on Ru and CO's barrier to burning among O on Rh (with 0.44 of a layer, against the measured 0.5), and the mean absolute error was 0.18 eV (20% of the mean size) in rev-vdW-DF2, 0.33 (37%) in r²SCAN+rVV10, 0.18 (21%) in optB88-vdW and 0.27 (30%) in RPBE. These are too few for a pass.", "A lower arrangement may exist. A fragment that is no step's reactant has seldom had such a start.", "Of 161 random states and tops on covered faces, a search twice as long from another seed found one lower by over 0.1 eV for 29 (18%), by 1.12 eV at most, and only a higher one for 25. It found one for 1 of the 2 that had none.", "In 14 random cases with no spin in the narrower cells, VASP's r²SCAN+rVV10 gave the saddles' heights over their two ends within 0.008 eV of this program's on average (1.0% of their mean size), and 0.04 eV at worst."], "outcome": "The top is a saddle that was converged on DFT's forces, with a negative curvature along its mode. DFT relaxations from its two sides gave the structures before and after it. Those could stop at 0.05 eV/Å, so either may be a shelf and no true minimum.", "top_above_the_reactants_eV": {"covered": {"rev-vdW-DF2": 0.4, "r²SCAN+rVV10": 0.38, "optB88-vdW": 0.43, "RPBE": 0.39, "range": "0.05 eV, 12% of their mean size (0.05 eV without RPBE)"}, "clean": {"rev-vdW-DF2": 0.78, "r²SCAN+rVV10": 0.8, "optB88-vdW": 0.8, "RPBE": 0.89}}, "top_above_the_free_molecule_eV": {"covered": {"rev-vdW-DF2": -0.08, "r²SCAN+rVV10": -0.11, "optB88-vdW": -0.18, "RPBE": 0.95, "range": "1.13 eV, 342% of their mean size (0.10 eV without RPBE)", "signs": "differ, but only by RPBE's"}, "clean": {"rev-vdW-DF2": -0.32, "r²SCAN+rVV10": -0.29, "optB88-vdW": -0.34, "RPBE": 0.98}}, "rise_of_the_top_from_the_clean_face_eV": {"rev-vdW-DF2": 0.24, "r²SCAN+rVV10": 0.17, "optB88-vdW": 0.16, "RPBE": -0.03, "range": "0.27 eV, 180% of their mean size (0.08 eV without RPBE)", "signs": "too near zero to tell"}, "rates": {"about": "By transition-state theory, at kT/h over the highest in free energy of the top and the two sides, with no tunnelling, diffusion or count of equivalent paths. Where two fragments meet, a constant is per site, and is to be multiplied by both coverages. The adsorbate's atoms vibrate harmonically on a rigid slab, with imaginary modes and those under 50 cm⁻¹ raised to that, which understates the entropy of what is loosely bound. They leave out the layer's own vibrations and the entropy of its arrangements. The products apart have no energy here, so no rise to them is counted.", "°C": [200, 300, 400], "forward": {"rev-vdW-DF2_zero_point_change_to_the_top_eV": -0.01, "rev-vdW-DF2_prefactor_over_the_top_at_300_°C_per_s": "3.1e+12", "log10_rate_constant_per_s": {"rev-vdW-DF2": [8.3, 9.1, 9.6], "r²SCAN+rVV10": [8.6, 9.3, 9.8], "optB88-vdW": [8.0, 8.8, 9.4], "RPBE": [8.5, 9.2, 9.7], "range": [0.6, 0.5, 0.4], "range_without_RPBE": [0.6, 0.5, 0.4]}}, "from_the_gas": {"about": "Of an ideal gas that is trapped at every collision, and then either leaves or takes this step, on 15 sites a nm².", "collisions_per_site_and_s_at_10_Pa": [6200.0, 5600.0, 5200.0], "log10_chance_per_collision": {"rev-vdW-DF2": [-3.8, -3.8, -3.7], "r²SCAN+rVV10": [-3.5, -3.5, -3.5], "optB88-vdW": [-2.8, -2.9, -3.0], "RPBE": [-14.8, -12.9, -11.5], "range": [12.0, 10.0, 8.5], "range_without_RPBE": [1.0, 0.9, 0.7]}}}, "in_rev-vdW-DF2": {"apart": {"Ti(CH3)Cl3*": "Ti to 1 Si", "Cl*": "Cl to 1 Si"}, "along_the_path": {"before": {"eV_against_the_top_on_the_structures_mesh": -0.39, "parting_Ti1–Cl7_Å": 2.28, "bonded": "Ti to 1 Si"}, "top": {"eV_against_the_top_on_the_structures_mesh": 0.0, "parting_Ti1–Cl7_Å": 2.7, "bonded": "Ti to 1 Si; Cl to 1 Si"}, "after": {"eV_against_the_top_on_the_structures_mesh": -0.4, "parting_Ti1–Cl7_Å": 4.8, "bonded": "Ti to 2 Si; Cl to 1 Si"}}, "at_the_top": {"bonds_to_the_slab_Å": {"Ti1–Si(l)": [2.64], "Cl7–Si(l)": [2.34]}, "own_bonds_Å": {"Ti1–C2": 2.08, "C2–H3": 1.1, "C2–H4": 1.1, "C2–H5": 1.1, "Ti1–Cl6": 2.2, "Ti1–Cl7": 2.7, "Ti1–Cl8": 2.22}, "bader_charge_e": -0.32, "bader_charges_e": {"Ti1": 1.77, "C2": -0.43, "H3": 0.02, "H4": 0.02, "H5": 0.02, "Cl6": -0.51, "Cl7": -0.68, "Cl8": -0.53}, "work_function_eV": {"the_layer_alone": 5.03, "with_it": 5.31}, "wavenumbers_cm-1": "73i 27 42 44 66 81 89 99 130 142 169 203 209 384 418 495 536 543 1093 1352 1355 2912 3002 3027", "structure_Å": "Ti1 0.00 0.00 3.40; C2 -1.94 -0.58 3.86; H3 -2.69 0.13 3.48; H4 -2.15 -1.59 3.48; H5 -1.96 -0.58 4.96; Cl6 0.98 1.01 5.10; Cl7 -1.05 2.43 2.90; Cl8 0.91 -2.02 3.51; Si(l) 1.18 0.09 1.05; Si(l) -1.83 3.63 1.05"}}, "notes": ["In RPBE the reactant lies above the free molecule at this structure, so barriers and rates from that state mean little there."], "doubts": ["Some of these results are doubtful; see the notes after them."], "notes_on_the_results": {"doubts": ["In rev-vdW-DF2 1 of 5 starts of Ti(CH3)Cl3* on the clean face didn't stay as they were. The lowest of those became TiCl3* + CH3*, 0.35 eV below the given state, which may be short-lived."]}, "run_times": ["a search for a fragment's layers with the learned potential PET-MAD (102 atoms): 2,171 s on 16 vCPUs (AMD EPYC).", "anneals by molecular dynamics, and relaxations with a learned potential, and not DFT (84 atoms): 143 s on one shared H100.", "relaxations with a learned potential, and not DFT (84 atoms): 1 s on one shared H100.", "rev-vdW-DF2 relaxation of a slab in our DFT code, 3 runs (84 atoms): 62 to 142 s each on 16 vCPUs (AMD EPYC, Intel Xeon).", "rev-vdW-DF2 single point on a slab in our DFT code, with a search for lower electronic states, 4 runs (84 to 92 atoms): 19 to 599 s each on 16 vCPUs (AMD EPYC, Intel Xeon).", "a search for a fragment's poses with the learned potential PET-MAD (92 atoms): 939 s on 16 vCPUs (AMD EPYC).", "a search for a step's saddles with the learned potential PET-MAD (92 atoms): 948 s on 16 vCPUs (AMD EPYC).", "rev-vdW-DF2 search for a saddle and its ends in our DFT code, with the learned potential PET-MAD choosing the steps (92 atoms): 1,158 s on 16 vCPUs (Intel Xeon).", "r²SCAN+rVV10 single point on a slab in our DFT code, with a search for lower electronic states, 2 runs (84 to 92 atoms): 125 to 226 s each on 16 vCPUs (AMD EPYC, Intel Xeon).", "optB88-vdW single point on a slab in our DFT code, with a search for lower electronic states, 2 runs (84 to 92 atoms): 51 to 71 s each on 16 vCPUs (AMD EPYC, Intel Xeon).", "RPBE single point on a slab in our DFT code, with a search for lower electronic states, 2 runs (84 to 92 atoms): 38 to 77 s each on 16 vCPUs (AMD EPYC, Intel Xeon).", "rev-vdW-DF2 force constants of an adsorbate by finite differences in our DFT code, 2 runs (92 atoms): 507 to 1,029 s each on 16 vCPUs (AMD EPYC, Intel Xeon)."]}